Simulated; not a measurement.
{"formula": "ScZr2Cu3", "space_group": "P4/mmm", "property": "relaxed structure and formation energy", "method": {"name": "r²SCAN", "program": "dft", "known_error": "On alloys and other crystals with few anions or none in our tests, it missed measured formation enthalpies by 0.05 eV per atom and volumes by 1.5% on average. Its competing phases and elements may have used any of our builds. Put on one zero, their energies agreed within 0.13 meV per atom in nine of ten, but about one magnetic run in fifty ended in another state."}, "notes": ["A learned potential took the relaxation's first steps, and DFT finished it. No distortion of lower symmetry was looked for, except any that an order of spins or orbitals brings, so the crystal may be unstable against one.", "The hull is built from a list of measured and predicted phases of these elements, in the same method. Most of those were relaxed by a learned potential and then loosely by DFT, which in a few left the potential's cell as it was.", "In our tests the cohesive energies of 22 transition metals missed by 0.4 eV per atom on average, and a compound carries its elements' errors in proportion.", "The states at the Fermi level are averaged over about 0.1 eV.", "A label such as Cu1 counts that element's sites, in the structure's order.", "The formation energy is relative to hcp Sc (ferromagnetic in r²SCAN, unlike the real metal; the moments lower that metal by about 40 meV per Sc atom), ω-Zr (lower in r²SCAN than its usual form) and fcc Cu.", "Our list of phases has no other structure of this formula, so none was compared.", "r²SCAN can give a metal moments that are too large, or that the real one lacks, and can choose the wrong order."], "caution": "Some of these results are doubtful; see the notes after them.", "values": {"formation_energy_eV_per_atom": -0.162, "energy_above_hull_meV_per_atom": 37, "cohesive_energy_eV_per_atom": 4.68, "band_gap_eV": 0.0, "states_at_fermi_level_per_eV_per_atom": 0.62, "unenhanced_sommerfeld_coefficient_mJ_per_K2_per_mol_of_atoms": 1.47, "density_g_per_cm3": 6.72, "volume_Å3_per_atom": 17.22, "magnetic_order": "antiferromagnetic", "kind_of_order_is_decided_in_this_method": false, "net_moment_μB_per_formula_unit": 0.0, "dimensions_of_bonding": 3, "is_polar": false, "nearest_neighbours_Å": {"Sc–Cu": 2.81, "Zr–Cu": 2.82}, "neighbours": {"Sc": "8 Cu at 2.81 Å, 2 Zr at 3.25 Å and 4 Sc at 3.25 Å", "Zr": "8 Cu (4 at 2.82 and 4 at 2.83 Å), 1 Sc at 3.25 Å and 5 Zr (4 at 3.25 and 1 at 3.26 Å)", "Cu1": "8 Zr at 2.82 Å and 6 Cu (4 at 3.25 and 2 at 3.27 Å)", "Cu2": "4 Sc at 2.81 Å, 4 Zr at 2.83 Å and 6 Cu (1 at 3.21, 4 at 3.25 and 1 at 3.27 Å)"}, "lowest_mixture_of_other_formulas": [{"formula": "Zr7Cu10", "space_group": "Cmce", "share_of_atoms": 0.436, "formation_energy_eV_per_atom": -0.183, "structure_is_from": "the Materials Project"}, {"formula": "ScCu", "space_group": "Pm-3m", "share_of_atoms": 0.333, "formation_energy_eV_per_atom": -0.27, "structure_is_from": "the Materials Project"}, {"formula": "Zr2Cu", "space_group": "I4/mmm", "share_of_atoms": 0.231, "formation_energy_eV_per_atom": -0.128, "structure_is_from": "the Materials Project"}], "energy_above_that_mixture_meV_per_atom": 37}, "structure": {"cell": {"a": 3.254, "c": 9.753}, "sites": [["Sc", "1a", 0, 0, 0], ["Zr", "2g", 0, 0, 0.333], ["Cu", "1d", 0.5, 0.5, 0.5], ["Cu", "2h", 0.5, 0.5, 0.1648]], "relaxed_in": "r²SCAN", "before_relaxation": {"source": "a calculated one from the Alexandria database", "space_group": "P4/mmm", "cell": {"a": 3.252, "c": 9.924}, "sites": [["Sc", "1a", 0, 0, 0], ["Zr", "2g", 0, 0, 0.3333], ["Cu", "1d", 0.5, 0.5, 0.5], ["Cu", "2h", 0.5, 0.5, 0.1639]]}}, "notes_on_the_results": {"notes": ["The magnetic order is undecided, since the lowest states are too close to rank with confidence."]}, "run_times": {"relaxation_and_ground_state": ["The learned potential PET-MAD, first guess at the structure, which DFT may not use (6 atoms): 13 s on 4 vCPUs (AMD EPYC).", "r²SCAN single point, 14 runs: from 6 s (6 atoms, 324 k-points, light settings) to 52 s (12 atoms, 200 k-points, spin-polarised, light settings) on 4 vCPUs (AMD EPYC), summing to 5.4 min.", "r²SCAN single point, 2 runs (spin-polarised): 14 s (12 atoms, 484 k-points) and 28 s (24 atoms, 96 k-points, light settings) on 16 vCPUs (AMD EPYC).", "r²SCAN relaxation (6 atoms, 384 k-points, spin-polarised, 6 steps): 11 s on 16 vCPUs (AMD EPYC).", "r²SCAN single point, 4 runs (12 atoms, spin-polarised, light settings): from 31 s (192 k-points) to 82 s (200 k-points) on 4 vCPUs (AMD EPYC), summing to 3.1 min.", "r²SCAN single point with band energies (12 atoms, 484 k-points, bands at 126 k-points, spin-polarised): 41 s on 16 vCPUs (AMD EPYC).", "Together these used 60 vCPU-minutes."]}}